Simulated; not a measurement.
{"material": "amorphous SiO₂/largely crystalline HfO₂ with an oxide layer of 50% Ac and 50% Ce, at 3.6×10¹⁴ cations/cm²", "family": "thinner and thicker dipole layers between amorphous silica and largely crystalline hafnia", "design": {"dopant": "Ce", "codopant": "Ac", "share": 50, "cations": 4}, "added_cations_1e14_per_cm2": {"Ac": 1.81, "Ce": 1.81}, "method": "Learned potentials made this structure. NEP89 quenched the two films, and PET-MAD relaxed them, and then, with every mass set to 25 u, melted the middle of the stack at 5000 K, held it at 3200 K for 4.5 ps, cooled it to 1400 K in 9 ps and then to 100 K, and relaxed it. r²SCAN at 500 eV (PAW, Γ point, dipole correction) then relaxed it for up to 12 steps, towards 0.12 eV/Å. Atoms tagged 0 stayed where the potentials put them, and those tagged 2 moved as one body. The undoped stacks' and crystalline oxides' values were calculated beforehand in the DFT code, with the same PAW files. A threshold shift is the vacuum step of a blank, which is the same stack with a layer of HfO₂, less this stack's. The blank's layer has as many cations as this one. What HSE06 adds to the blank is taken from a blank with eight. No cell was tested for whether bonds still join the silica to the hafnia.", "check_against_measurements": "At this dose the method failed its check. With La, Al and Y, mean shifts from the blank were 0.165 V off, where predicting no shift gives 0.166, though the three came out in the measured order. From the stack with no layer, which wasn't the check's zero, they were 0.05 V off. The measured values were interpolated or scaled from other doses, and the other elements and quantities are unchecked at this one. No measured shift was compared for Ac. No measured shift was compared for Ce.", "limits": "There is no silicon channel, gate metal or fixed charge, and the layer was put at the interface by hand. The potentials have no explicit long-range electrostatics. PET-MAD's energies favour large dipoles more than r²SCAN's do, so it probably exaggerates differences between layers. The slab's free faces can set its gap. The melt's height is fixed by an assumed volume for each oxide, which the added thickness mostly repeats.", "note": "This is one small glass. Its step scatters from glass to glass by 0.6 to 1.2 V, depending on the layer, so only the mean of many is a prediction. A state's shares are as the DFT code divides it among the atoms, and another division would give other shares.", "zero_of_the_shifts": "The blank only adds HfO₂ to HfO₂, which should shift nothing, yet its vacuum step lies 0.21 ± 0.05 V from that of the stack with no layer, for an unknown cause. So the zero of these shifts is unsure by about that much, and those from the blank were mostly more negative than the measured ones.", "threshold_shift_of_all_cells_V": {"mean": -0.385, "standard_error": 0.079, "cells": 124, "mean_from_the_stack_with_no_layer": -0.179}, "r2SCAN": {"vacuum_step_hafnia_less_silica_eV": -0.637, "slab_gap_eV": 1.846, "highest_filled_state_shares": {"O": 0.95, "Si": 0.0, "Hf": 0.04, "Ce": 0.0, "Ac": 0.0}, "lowest_empty_state_shares": {"O": 0.04, "Si": 0.0, "Hf": 0.0, "Ce": 0.96, "Ac": 0.0}, "threshold_shift_V": -1.319, "largest_force_left_eV_per_angstrom": 0.09, "dopants": {"Ac": {"effective_coordination_number": 5.19, "oxygen_bond_angstrom": 2.518, "share_of_its_oxygens_on_Si": 0.33, "share_of_its_oxygens_on_Hf": 0.56}, "Ce": {"effective_coordination_number": 4.08, "oxygen_bond_angstrom": 2.176, "share_of_its_oxygens_on_Si": 0.4, "share_of_its_oxygens_on_Hf": 0.5}}, "Si_O_Si_bridges": 45, "oxygens_on_one_Si": 6, "O_O_bonds": 0}, "structure_from_the_learned_potentials": {"cell_angstrom": [10.5, 10.5, 28.0], "elements": "O O O O O Si O Si O O O O Si O Si O Si O Si O O O O Si O Si Si Si O Si O O O Si O Si Si O Si Si O O Si O O Si O Si O O O O O O O Si Si O O O O Si O O O O O O Si O O Si O O O O Hf O Hf Hf Hf Hf O O O O O O O Hf O O O O O O Hf O Hf Hf O O O O O O Hf O O O O Hf O Hf O O O Hf O Hf O O O O Hf O O O O O Hf Hf Hf O O Hf Hf O O Hf O Hf Hf Hf O Ce Ac O O O O O Ce Ac O", "tags": "11101000101010011001111111101001000111111101001000110011101000000100001011211122222121222121112122121111212211212121222222112212221211111211211211111111111", "positions_angstrom": [[4.826, 1.125, 10.643], [2.425, 7.662, 9.774], [6.99, 7.811, 11.665], [7.817, 4.798, 7.944], [1.394, 2.713, 12.393], [1.522, 1.25, 6.193], [5.402, 3.393, 7.687], [4.64, 0.647, 6.324], [3.475, 0.361, 12.876], [2.52, 8.545, 5.373], [4.033, 4.308, 9.76], [1.077, 5.396, 6.674], [4.642, 0.107, 9.369], [9.558, 6.74, 7.905], [8.636, 4.002, 6.788], [9.381, 0.919, 8.974], [2.236, 7.274, 11.322], [3.071, 0.876, 6.079], [10.462, 2.067, 8.547], [1.054, 9.833, 12.734], [9.235, 8.846, 13.097], [7.323, 6.704, 9.407], [2.431, 9.125, 14.736], [8.877, 5.152, 11.762], [9.466, 3.698, 12.102], [10.443, 8.829, 12.041], [2.605, 9.493, 13.202], [1.106, 8.886, 6.091], [8.844, 6.088, 13.056], [4.436, 5.568, 5.692], [0.708, 10.421, 5.63], [0.409, 2.825, 9.912], [4.964, 9.688, 5.691], [10.241, 6.297, 6.486], [1.336, 2.779, 5.588], [6.551, 9.286, 11.072], [4.04, 5.047, 11.199], [7.709, 10.286, 10.636], [4.951, 0.731, 12.227], [9.231, 0.224, 10.413], [2.6, 5.725, 11.524], [9.438, 5.479, 10.244], [2.011, 4.146, 6.22], [10.09, 9.358, 10.555], [1.316, 8.785, 7.717], [4.153, 4.334, 8.172], [9.728, 1.225, 11.576], [5.995, 3.208, 6.163], [0.04, 7.7, 5.708], [4.352, 5.691, 7.313], [0.698, 7.413, 11.823], [5.019, 6.33, 10.904], [7.597, 3.036, 6.057], [9.241, 5.176, 5.819], [3.077, 10.166, 9.336], [0.074, 2.623, 11.516], [6.6, 6.436, 10.814], [9.753, 3.099, 7.529], [5.83, 9.88, 12.384], [5.626, 4.54, 5.298], [3.855, 8.33, 7.612], [4.02, 8.399, 5.982], [4.667, 7.1, 5.246], [5.421, 1.825, 5.559], [1.115, 1.322, 7.738], [5.527, 9.284, 9.813], [2.792, 3.655, 7.573], [5.012, 0.698, 7.909], [2.661, 8.774, 8.634], [3.067, 4.83, 5.178], [4.457, 4.167, 12.455], [8.626, 5.834, 8.874], [4.2, 8.242, 17.294], [2.16, 1.588, 15.242], [2.255, 2.04, 22.82], [4.541, 3.174, 15.194], [4.156, 4.441, 18.615], [6.365, 8.702, 15.191], [7.505, 8.438, 22.393], [2.253, 5.851, 21.298], [0.505, 8.439, 22.396], [0.505, 3.187, 22.396], [7.505, 6.964, 21.005], [9.337, 0.343, 19.205], [0.504, 9.689, 20.811], [2.196, 0.441, 19.115], [0.505, 1.716, 21.006], [5.756, 7.293, 22.82], [0.505, 4.439, 20.813], [7.773, 7.659, 14.064], [9.253, 9.732, 22.767], [5.728, 3.292, 18.199], [0.411, 2.876, 16.975], [9.348, 8.324, 18.807], [9.254, 2.04, 22.819], [8.944, 3.147, 18.417], [4.005, 8.437, 22.397], [7.504, 1.715, 21.005], [7.66, 9.646, 18.751], [5.754, 5.851, 21.298], [6.413, 6.253, 14.707], [2.291, 5.686, 19.14], [7.553, 5.634, 17.056], [7.641, 2.555, 15.719], [2.254, 7.291, 22.822], [9.524, 0.668, 15.069], [5.754, 0.602, 21.295], [9.254, 7.291, 22.821], [5.765, 10.426, 19.144], [0.522, 5.723, 17.224], [4.003, 4.437, 20.814], [2.36, 6.975, 17.604], [7.504, 9.688, 20.81], [9.263, 6.876, 17.431], [4.003, 9.687, 20.812], [2.453, 3.245, 18.412], [2.252, 9.732, 22.77], [2.254, 0.602, 21.296], [0.505, 6.966, 21.007], [9.255, 0.603, 21.294], [5.754, 2.042, 22.82], [5.754, 4.483, 22.772], [5.735, 5.672, 19.225], [9.264, 5.584, 19.133], [7.504, 3.187, 22.396], [4.005, 1.715, 21.007], [7.056, 8.01, 17.785], [4.004, 6.964, 21.009], [7.502, 4.438, 20.813], [2.252, 4.482, 22.773], [7.353, 4.4, 18.646], [9.255, 5.852, 21.297], [9.109, 1.769, 16.818], [0.716, 8.201, 17.016], [7.709, 0.31, 17.144], [3.91, 9.739, 18.661], [2.082, 1.623, 17.256], [9.254, 4.481, 22.769], [2.284, 8.4, 18.999], [0.507, 9.519, 18.732], [5.755, 9.733, 22.769], [0.4, 4.21, 18.535], [5.819, 7.124, 16.553], [4.005, 3.187, 22.397], [7.215, 5.075, 11.489], [0.191, 9.596, 15.18], [6.553, 3.966, 14.11], [9.026, 7.722, 15.563], [4.027, 5.747, 17.025], [3.134, 8.291, 12.237], [5.55, 1.785, 13.243], [3.886, 0.597, 17.161], [3.053, 2.793, 13.843], [5.835, 0.66, 15.749], [0.471, 0.303, 17.149]]}, "structure_after_r2SCAN": {"cell_angstrom": [10.5, 10.5, 28.0], "elements": "O O O O O Si O Si O O O O Si O Si O Si O Si O O O O Si O Si Si Si O Si O O O Si O Si Si O Si Si O O Si O O Si O Si O O O O O O O Si Si O O O O Si O O O O O O Si O O Si O O O O Hf O Hf Hf Hf Hf O O O O O O O Hf O O O O O O Hf O Hf Hf O O O O O O Hf O O O O Hf O Hf O O O Hf O Hf O O O O Hf O O O O O Hf Hf Hf O O Hf Hf O O Hf O Hf Hf Hf O Ce Ac O O O O O Ce Ac O", "tags": "11101000101010011001111111101001000111111101001000110011101000000100001011211122222121222121112122121111212211212121222222112212221211111211211211111111111", "positions_angstrom": [[4.894, 1.149, 10.611], [2.414, 7.632, 9.735], [7.027, 7.832, 11.644], [7.817, 4.798, 7.944], [1.441, 2.753, 12.357], [1.522, 1.25, 6.193], [5.402, 3.393, 7.687], [4.64, 0.647, 6.324], [3.526, 0.401, 12.775], [2.52, 8.545, 5.373], [4.035, 4.315, 9.756], [1.077, 5.396, 6.674], [4.664, 0.104, 9.371], [9.558, 6.74, 7.905], [8.636, 4.002, 6.788], [9.364, 0.941, 8.957], [2.259, 7.288, 11.296], [3.071, 0.876, 6.079], [10.462, 2.067, 8.547], [1.142, 9.883, 12.651], [9.287, 8.962, 13.018], [7.344, 6.728, 9.387], [2.534, 9.156, 14.64], [8.924, 5.177, 11.739], [9.492, 3.715, 12.072], [10.506, 8.892, 11.99], [2.689, 9.528, 13.107], [1.106, 8.886, 6.091], [8.908, 6.124, 13.019], [4.436, 5.568, 5.692], [0.708, 10.421, 5.63], [0.428, 2.833, 9.894], [4.964, 9.688, 5.691], [10.241, 6.297, 6.486], [1.336, 2.779, 5.588], [6.582, 9.301, 11.057], [4.075, 5.084, 11.178], [7.743, 10.297, 10.632], [5.021, 0.77, 12.203], [9.257, 0.245, 10.398], [2.634, 5.746, 11.524], [9.468, 5.494, 10.219], [2.011, 4.146, 6.22], [10.153, 9.399, 10.496], [1.316, 8.785, 7.717], [4.153, 4.334, 8.172], [9.758, 1.246, 11.558], [5.995, 3.208, 6.163], [0.04, 7.7, 5.708], [4.352, 5.691, 7.313], [0.732, 7.454, 11.819], [5.05, 6.358, 10.848], [7.597, 3.036, 6.057], [9.241, 5.176, 5.819], [3.098, 10.154, 9.352], [0.11, 2.642, 11.506], [6.631, 6.467, 10.798], [9.753, 3.099, 7.529], [5.873, 9.904, 12.368], [5.626, 4.54, 5.298], [3.855, 8.33, 7.612], [4.02, 8.399, 5.982], [4.667, 7.1, 5.246], [5.421, 1.825, 5.559], [1.115, 1.322, 7.738], [5.559, 9.287, 9.796], [2.792, 3.655, 7.573], [5.012, 0.698, 7.909], [2.661, 8.774, 8.634], [3.067, 4.83, 5.178], [4.538, 4.224, 12.425], [8.626, 5.834, 8.874], [4.469, 8.414, 17.248], [2.306, 1.576, 15.154], [2.516, 2.222, 22.715], [4.597, 3.273, 15.176], [4.397, 4.616, 18.52], [6.59, 8.817, 15.173], [7.766, 8.62, 22.288], [2.514, 6.033, 21.193], [0.766, 8.621, 22.291], [0.766, 3.369, 22.29], [7.766, 7.146, 20.9], [9.586, 0.528, 19.116], [0.765, 9.871, 20.706], [2.426, 0.629, 19.016], [0.766, 1.898, 20.901], [6.017, 7.474, 22.714], [0.766, 4.621, 20.708], [7.921, 7.75, 14.05], [9.514, 9.914, 22.662], [5.965, 3.457, 18.15], [0.675, 3.072, 16.847], [9.61, 8.5, 18.757], [9.515, 2.222, 22.714], [9.205, 3.326, 18.291], [4.266, 8.619, 22.292], [7.765, 1.897, 20.9], [7.935, 9.816, 18.645], [6.015, 6.033, 21.192], [6.545, 6.366, 14.705], [2.54, 5.872, 19.036], [7.804, 5.769, 16.966], [7.823, 2.696, 15.671], [2.515, 7.473, 22.717], [9.867, 0.952, 14.902], [6.015, 0.784, 21.19], [9.516, 7.472, 22.716], [6.036, 10.6, 18.975], [0.764, 5.907, 17.124], [4.264, 4.619, 20.709], [2.592, 7.17, 17.508], [7.765, 9.87, 20.705], [9.464, 7.06, 17.368], [4.264, 9.869, 20.707], [2.701, 3.426, 18.299], [2.513, 9.914, 22.665], [2.515, 0.784, 21.191], [0.766, 7.147, 20.902], [9.516, 0.785, 21.189], [6.016, 2.224, 22.715], [6.015, 4.665, 22.667], [5.985, 5.877, 19.095], [9.512, 5.756, 19.038], [7.766, 3.369, 22.291], [4.266, 1.897, 20.902], [7.381, 8.142, 17.705], [4.265, 7.146, 20.904], [7.763, 4.62, 20.708], [2.513, 4.664, 22.668], [7.601, 4.552, 18.553], [9.516, 6.034, 21.192], [9.363, 1.962, 16.699], [0.931, 8.394, 16.938], [8.103, 0.372, 16.965], [4.154, 9.919, 18.57], [2.305, 1.777, 17.168], [9.515, 4.663, 22.664], [2.524, 8.583, 18.904], [0.747, 9.699, 18.642], [6.016, 9.915, 22.664], [0.661, 4.4, 18.417], [6.053, 7.228, 16.552], [4.266, 3.369, 22.292], [7.256, 5.108, 11.462], [0.36, 9.777, 15.125], [6.648, 4.089, 14.069], [9.254, 7.85, 15.472], [4.254, 5.921, 16.937], [3.199, 8.32, 12.145], [5.611, 1.829, 13.215], [4.093, 0.753, 17.075], [3.147, 2.841, 13.796], [6.082, 0.782, 15.717], [0.671, 0.491, 17.065]]}, "run_times": ["melt and quench of 2 cells with the learned potential PET-MAD, 64 runs (155 atoms): 1,849 to 4,348 s each on 4 vCPUs (AMD EPYC, Intel Xeon).", "r²SCAN relaxation, 128 runs (155 atoms): 403 to 8,822 s each on 16 vCPUs (AMD EPYC, Intel Xeon).", "HSE06 single point, 4 runs (155 atoms): 722 to 1,228 s each on 16 vCPUs (AMD EPYC, Intel Xeon)."]}